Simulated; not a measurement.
{"formula": "C10H14O3S2", "space_group": "P2_1", "property": "effective masses", "method": {"name": "r²SCAN+rVV10 without spin–orbit coupling or phonons, as the bare bands' conductivity masses, averaged over each edge's carriers at 300 K", "program": "The DFT code and BoltzTraP2 26.3.1"}, "notes": ["A carrier's mass is the harmonic mean over directions.", "The distance to the next band is the least at one k-point, among the states within 0.1 eV of the edge.", "Coordinates of k are in the reciprocal axes of the conventional cell.", "The remaining notes are on the crystal's structure and ground state.", "In a crystal of molecules, the gap in r²SCAN+rVV10 was typically 35 to 45% narrower than by G₀W₀ in our tests."], "structure": {"cell": {"a": 5.151, "b": 9.799, "c": 10.791, "beta": 95.98}, "sites": [["C", "2a", 0.0216, 0, 0.1051], ["C", "2a", 0.1079, 0.9138, 0.2189], ["C", "2a", 0.0818, 0.7215, 0.7453], ["C", "2a", 0.2239, 0.9969, 0.3294], ["C", "2a", 0.2616, 0.8356, 0.7198], ["C", "2a", 0.2731, 0.9589, 0.8058], ["C", "2a", 0.3475, 0.0864, 0.737], ["C", "2a", 0.3902, 0.4393, 0.3864], ["C", "2a", 0.4221, 0.5616, 0.3347], ["C", "2a", 0.4305, 0.8285, 0.6325], ["H", "2a", 0.0968, 0.2602, 0.2195], ["H", "2a", 0.0583, 0.436, 0.9726], ["H", "2a", 0.0558, 0.3521, 0.7568], ["H", "2a", 0.0812, 0.9768, 0.8386], ["H", "2a", 0.178, 0.0634, 0.0745], ["H", "2a", 0.1806, 0.1095, 0.6675], ["H", "2a", 0.2574, 0.8434, 0.1926], ["H", "2a", 0.2357, 0.4207, 0.4453], ["H", "2a", 0.2847, 0.9309, 0.4086], ["H", "2a", 0.2949, 0.6474, 0.3486], ["H", "2a", 0.3957, 0.054, 0.3076], ["H", "2a", 0.4102, 0.8597, 0.9543], ["H", "2a", 0.4398, 0.7379, 0.5752], ["H", "2a", 0.5073, 0.1786, 0.8867], ["O", "2a", 0.2521, 0.7075, 0.9877], ["O", "2a", 0.3768, 0.2001, 0.8168], ["O", "2a", 0.4661, 0.9396, 0.9094], ["S", "2a", 0.0049, 0.6139, 0.6105], ["S", "2a", 0.243, 0.6154, 0.874]], "relaxed_in": "r²SCAN+rVV10", "starting_structure": "a measured one from the Crystallography Open Database"}, "values": {"electron_mass_mₑ": 5.9, "electron_masses_by_direction_mₑ": {"at 6° from the normal to the bc plane": 3.2, "along b": 9.5, "at 6° from c": 11}, "electron_density_of_states_mass_mₑ": 7.7, "effective_density_of_conduction_states_at_300_K_per_cm3": 5.4e+20, "conduction_bottom_at": "near k = (0.08, 0, −0.3)", "distance_to_the_next_conduction_band_eV": 0.0, "hole_mass_mₑ": 3.8, "hole_masses_by_direction_mₑ": {"at 2° from a": 1.6, "along b": 6.8, "at 2° from the normal to the ab plane": 26}, "hole_density_of_states_mass_mₑ": 4.0, "effective_density_of_valence_states_at_300_K_per_cm3": 2e+20, "valence_top_at": "zone-boundary point k = (0.5, 0, 0)", "distance_to_the_next_valence_band_eV": 0.0}, "ground_state": {"method": "r²SCAN+rVV10", "program": "dft", "energy_above_hull_meV_per_atom": 211, "magnetic_order": "none"}, "notes_on_the_results": {"notes": ["The remaining notes are on the crystal's structure and ground state.", "Its volume ends 6% smaller than in the measured structure from which it began. The calculation leaves out thermal and zero-point expansion."], "on_the_method": {"known_error": "We have no test on crystals of molecules or on bands as narrow as its electrons' and holes', whose masses depend strongly on the functional, and whose real carriers often hop as small polarons."}}, "run_times": {"this_property": ["r²SCAN+rVV10 single point with band energies, 6 runs (58 atoms, 20 k-points): from 9 s (bands at 1 k-point) to 95 s (bands at 320 k-points) on 16 vCPUs (AMD EPYC), summing to 5.2 min.", "BoltzTraP2, band interpolation and Boltzmann transport (58 atoms, 6 bands, 427 irreducible k-points): 4 s on 4 vCPUs (AMD EPYC).", "Together these used 83 vCPU-minutes."]}}